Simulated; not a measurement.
{"formula": "K3BiO3", "space_group": "I-43m", "property": "orbital make-up of the electronic states", "method": {"name": "r²SCAN, with Löwdin's projections of the states", "program": "our DFT code", "known_error": "In our tests on 61 crystals, our DFT code and VASP agreed within 0.05 eV on a centre and 1 point on a share nine times in ten, but another choice of orbitals often changes a share by 10 to 60% of itself, and typically moves a centre by 0.1 eV, or by 0.3 for an early metal's d and 0.7 for a metal's p."}, "notes": ["Our DFT code projects the states on free atoms' orbitals, made orthogonal by Löwdin's method, and our own script averages over energy, so counts and shares are approximate.", "A shell's centre is the mean energy of the middle 80% of its filled states, over all its element's atoms, and its marks are the means around their 10% and 90% points. Its count includes its share of the bonds, so a formally empty shell has one too.", "What a shell has below the lowest energy that is counted, as in the 2s bands of N, O and F, is left out, so its count can be short.", "Energies are from the valence-band top, and states are counted down to −12 eV, or −17 for K 3p and Bi 6s. A shell may have gaps between its marks, so its centre is a mean and needn't be a level. Weight in a distant band can pull a mark far out, and the centre too.", "The shares of the highest filled and the lowest empty state are means over any states that are degenerate with them. Those within 0.3 eV can differ, since a flatter band nearby can outweigh that state.", "These states are calculated without spin–orbit coupling, which would split Bi 6p.", "The remaining notes are on the crystal's structure and ground state.", "With spin–orbit coupling a gap in r²SCAN is usually too narrow, so it needn't be nearer the real one than the gap without."], "caution": "Some of these results are doubtful; see the notes after them.", "structure": {"cell": {"a": 10.69}, "sites": [["K", "24g", 0.1217, 0.1217, 0.3944], ["Bi", "8c", 0.3522, 0.3522, 0.3522], ["O", "24g", 0.1321, 0.1321, 0.6592]], "relaxed_in": "r²SCAN", "starting_structure": "a calculated one from the Materials Project"}, "values": {"filled_shells": {"K 3p": {"electrons_per_atom": 6.0, "centre_eV": -12.4, "lower_mark_eV": -12.7, "upper_mark_eV": -12.2}, "Bi 6s": {"electrons_per_atom": 1.5, "centre_eV": -8.18, "lower_mark_eV": -8.6, "upper_mark_eV": -3.4}, "Bi 6p": {"electrons_per_atom": 1.8, "centre_eV": -2.38, "lower_mark_eV": -2.7, "upper_mark_eV": -1.1}, "O 2p": {"electrons_per_atom": 5.1, "centre_eV": -1.13, "lower_mark_eV": -2.6, "upper_mark_eV": -0.3}}, "shares_within_0.3_eV_of_the_valence_band_top_percent": {"O 2p": 77, "Bi 6p": 8, "Bi 6s": 8, "the rest": 7}, "shares_within_0.3_eV_of_the_conduction_band_bottom_percent": {"Bi 6p": 35, "O 2p": 21, "Bi 6s": 2, "the rest": 41}, "shares_of_the_highest_filled_state_percent": {"O 2p": 78, "Bi 6p": 8, "Bi 6s": 8, "the rest": 6}, "shares_of_the_lowest_empty_state_percent": {"Bi 6p": 34, "O 2p": 20, "Bi 6s": 2, "the rest": 43}}, "ground_state": {"method": "r²SCAN", "program": "our DFT code", "energy_above_hull_meV_per_atom": 0, "magnetic_order": "none"}, "notes_on_the_results": {"notes": ["The highest energy at which K 3p holds most of the states is −12.15 eV, and the next band begins 3.55 eV above that.", "The rest of the states lies in shells that aren't named, such as most elements' outer s, or in no orbital, as between the atoms. At the conduction-band bottom it is so large that the named shells are a poor description. Most metals' empty p shells aren't projected on, so their neighbours' counts and shares take in part of that weight.", "The remaining notes are on the crystal's structure and ground state.", "Learned potentials relaxed some other structures of this formula and put them higher, and DFT didn't calculate them, so one may still be lower.", "Without spin–orbit coupling, a wide gap in r²SCAN of an oxide of Bi is typically within about 10% of the measured edge of absorption."]}, "run_times": {"this_property": ["Our DFT code, r²SCAN single point with density of states (28 atoms, 4×4×4 k-mesh, 8×8×8 k-mesh for the density of states): 60 s on 16 vCPUs (AMD EPYC)."]}}